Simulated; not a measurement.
{"formula": "SrCaSn", "space_group": "Pnma", "property": "band gap under pressure", "method": {"name": "r²SCAN, from cells of slightly less and more volume with the shape and atoms relaxed, at 0 K", "program": "dft", "known_error": "In our tests of r²SCAN on nine mostly stiff crystals without moments, the gap's dE/d ln V was on average 1.0 eV from the measured one and its dE/dP 7 meV per GPa, though a soft crystal's error per GPa can be many times that."}, "notes": ["The slopes leave out spin–orbit coupling, which can change them."], "structure": {"cell": {"a": 8.455, "b": 5.17, "c": 9.609}, "sites": [["Sr", "4c", 0.0211, 0.25, 0.1821], ["Ca", "4c", 0.1488, 0.25, 0.5714], ["Sn", "4c", 0.2652, 0.25, 0.8916]], "relaxed_in": "r²SCAN", "starting_structure": "a measured one from the Crystallography Open Database"}, "values": {"gap_slope_with_pressure_meV_per_GPa": -39.9, "gap_slope_with_log_volume_eV": 1.27, "least_direct_gap_slope_with_log_volume_eV": 1.29, "hydrostatic_bulk_modulus_GPa": 31.9}, "ground_state": {"method": "r²SCAN", "program": "dft", "energy_above_hull_meV_per_atom": 0, "band_gap_eV": 0.6, "band_gap_with_spin_orbit_eV": 0.56, "magnetic_order": "none"}, "notes_on_the_results": {"notes": ["With 2% less and more volume (steps of 0.02 in ln V), and the shape and atoms relaxed, the pressure changes by +0.66 and −0.62 GPa, which is a bulk modulus of 31.9 GPa. Each 1% of volume changes a by 0.41%, b by 0.24% and c by 0.35%.", "The r²SCAN gap changes by −27 meV when squeezed and by +24 meV when stretched, so dE/d ln V is 1.27 eV and dE/dP is −39.9 meV per GPa.", "The gap stays direct, so the least direct gap has nearly the same slope.", "The remaining notes are on the crystal's structure and ground state.", "At its size, the gap in r²SCAN is typically 20 to 40% too narrow, by our tests, and can be under half the real one."]}, "run_times": {"this_property": ["r²SCAN relaxation in a fixed cell, 6 runs (12 atoms, 90 k-points): from 9 s (1 step) to 19 s (4 steps) on 16 vCPUs (AMD EPYC), summing to 81 s.", "r²SCAN single point with band energies, 3 runs (12 atoms, bands at 53 k-points): from 12 s (60 k-points) to 14 s (48 k-points) on 16 vCPUs (AMD EPYC), summing to 39 s.", "Together these used 32 vCPU-minutes."]}}